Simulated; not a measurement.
{"formula": "NiPtCuSn", "space_group": "F-43m", "property": "Mössbauer parameters", "of": {"nucleus": "119Sn"}, "method": {"name": "r²SCAN", "program": "dft", "known_error": "In our tests its isomer shifts missed 27 measured ones by 0.12 mm/s on average, and its splittings were typically a quarter off, and too large for tin(II)."}, "notes": ["The parameters are for atoms at rest. Velocities are for the γ ray of 23.87 keV.", "The isomer shift is against CaSnO₃ or SnO₂, from the density at the nucleus by a straight line that is fitted to the measured shifts of 27 sites. How well it ranks similar crystals hasn't been tested.", "The values leave out spin–orbit coupling."], "structure": {"cell": {"a": 6.139}, "sites": [["Ni", "4a", 0, 0, 0], ["Pt", "4b", 0.5, 0.5, 0.5], ["Cu", "4c", 0.25, 0.25, 0.25], ["Sn", "4d", 0.75, 0.75, 0.75]], "relaxed_in": "r²SCAN", "starting_structure": "a calculated one from the Open Quantum Materials Database"}, "values": {"sites": {"Sn": {"isomer_shift_mm_per_s": 1.21, "quadrupole_splitting_mm_per_s": 0}}}, "ground_state": {"method": "r²SCAN", "program": "dft", "energy_above_hull_meV_per_atom": 114, "magnetic_order": "none"}, "notes_on_the_results": {"notes": ["By Löwdin's projections, Sn's valence shell holds 1.39 s and 3.11 p electrons. These counts move charge from anions to cations, so they compare only between sites with like neighbours, and to about 0.03 electron. In a few test crystals an s electron was worth about +3.6 mm/s of shift, and a p electron −0.4."]}, "run_times": {"this_property": ["r²SCAN single point with electric field gradients, 2 runs (4 atoms): 39 s (19×19×19 k-mesh) and 43 s (26×26×26 k-mesh) on 4 vCPUs.", "r²SCAN single point (4 atoms, 15×15×15 k-mesh): 15 s on 4 vCPUs (AMD EPYC).", "Together these used 6.5 vCPU-minutes."]}}